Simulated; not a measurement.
{"formula": "Ti3NbAl2C2", "space_group": "P3m1", "property": "optical response and colour of a metal", "method": {"name": "r²SCAN", "program": "dft", "known_error": "In our tests on 21 metals, its reflectance near 633 nm missed the measured one by 4 percentage points in the median, but by 19 to 28 in copper, TiN and AuAl₂, and in an earlier test by 38 in VN."}, "notes": ["The spectrum is that of independent particles, without local fields or spin–orbit coupling. The free electrons' damping isn't calculated, but taken as 0.1 eV. The transitions between bands are smeared by 0.1 eV, and their lifetimes, which would smooth peaks and dips, are left out.", "A reflectance is a flat surface's at normal incidence, and the colour is that of its mirror reflection in daylight. They and ε are means over polarisations. The film is free-standing and has that mean ε, and the sunlight is AM1.5G. The sphere is far smaller than the wavelength, and a value for a range is a mean over photon energy. The dip is the lowest clear local minimum from 390 to 750 nm, and its place is only rough.", "The lowest plasmon is taken as the first energy at which ε₁ rises through zero with an ε₂ under 2, or under 5 if that zero is sharp. The strongest peak of energy loss can lie far higher. Over 8 eV ε₁ often grazes zero, so the plasmon can be many eV wide, and another zero could have counted. Its energy hasn't been tested against measurement."], "values": {"unscreened_plasma_energy_of_free_electrons_eV": 3.15, "least_unscreened_plasma_energy_over_polarisations_eV": 1.96, "polarisation_of_plasmon_and_onset": "across c", "lowest_plasmon_eV": 17.2, "interband_onset_eV": null, "reflectance_percent": {"450 nm": 48, "550 nm": 42, "633 nm": 45, "650 nm": 45}, "permittivity_at_633_nm": {"ε1": 5.1, "ε2": 15}, "dip_in_reflectance": {"wavelength_nm": 560, "reflectance_percent": 42}, "interband_ε2": {"0.5 eV": 38, "0.75 eV": 34, "1 eV": 31, "1.25 eV": 25, "1.5 eV": 20, "2 eV": 15, "3 eV": 16, "5 eV": 13}, "colour_CIELAB": {"L*": 72, "a*": 3, "b*": -4, "C*": 5}, "sunlight_absorbed_by_an_opaque_piece_percent": 49, "daylight_through_a_10_nm_film_percent": 30, "width_of_hyperbolic_range_eV": 0.0, "absorption_of_a_small_sphere_in_water_um2_per_um3": {"400 to 700 nm": 12, "700 to 1350 nm": 5.9}, "mean_interband_ε2_from_800_to_2500_nm": 29}, "structure": {"cell": {"a": 3.059, "c": 13.828}, "sites": [["Ti", "1a", 0, 0, 0], ["Ti", "1a", 0, 0, 0.3298], ["Ti", "1b", "1/3", "2/3", 0.4962], ["Nb", "1b", "1/3", "2/3", 0.8247], ["Al", "1a", 0, 0, 0.66], ["Al", "1b", "1/3", "2/3", 0.1653], ["C", "1c", "2/3", "1/3", 0.4126], ["C", "1c", "2/3", "1/3", 0.9184]], "relaxed_in": "r²SCAN", "starting_structure": "a calculated one from the Materials Project"}, "ground_state": {"method": "r²SCAN", "program": "dft", "energy_above_hull_meV_per_atom": 7, "magnetic_order": "none"}, "notes_on_the_results": {"notes": ["The free electrons' plasma energy is 3.15 eV (3.6 across c and 2.0 along c). The plasmon is given for light polarised across c, where the crystal conducts best. That polarisation's ε₁ first rises through zero at 0.69 eV, but with an ε₂ of 37 that is too damped to count as a plasmon. The lowest zero that is sharp, or has little loss, is the plasmon at 17.20 eV.", "Up to 8 eV, the mean ε₂ of the transitions between bands has local peaks of 18 at 2.8 eV, 15 at 4.6 eV and 12 at 6.4 eV. For light polarised across c, the ε₂ of the transitions between bands is already over 1 at 0.3 eV, the lowest energy that is looked at, so no onset is given. A clear window, in which it stays under 1 just above the plasmon, is looked for only where the plasmon lies under 5 eV.", "The absorption of a small sphere of it in water has no strong, clear peak between 0.5 and 5 eV, but rises to 39 μm² per μm³ by 5 eV. The sphere's plasmon needs ε₁ near −3.5 and a small ε₂.", "From 4.58 eV to 5.16 eV, ε₁ is negative for one polarisation and positive for another, and that is the widest of several such stretches. But to count as hyperbolic it has to be larger in size than ε₂ in both, and no such range is 0.05 eV wide. Within that stretch it comes nearest at 4.96 eV, where ε is −3.7 + 13i across c and 1.9 + 14i along c."]}, "run_times": {"this_property": ["r²SCAN single point with independent-particle optics (8 atoms, 784 k-points, 56 empty bands): 14 min on 4 vCPUs (AMD EPYC)."]}}